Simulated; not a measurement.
{"formula": "HgCr2Se4", "space_group": "Fd-3m", "property": "sound speeds, the Debye temperature, and rough estimates of the thermal conductivity", "method": {"name": "Christoffel's equation for sound, starting from the crystal as relaxed in vdW-DF-cx", "program": "VASP 6.6.1", "run_in": "vdW-DF-cx", "by_quantity": ["Debye temperature, longitudinal speed of sound, transverse speed of sound: vdW-DF-cx, from the elastic constants"], "in_general": "The elastic constants, from strained cells in the ground state's own method, give the speeds and the Debye temperature. Cahill's model gives the conductivity of a glass, and Slack's formula a rough one for the crystal, with no scattering calculated and the anharmonicity guessed from Poisson's ratio. In our test on 51 measured crystals, with r²SCAN's elastic constants, Slack's was typically off by a factor of 2.6, either way. The ground state's own program gives the stresses. Our own scripts fit the elastic constants to them, and apply the published formulas.", "caveats": ["The ground state's runs didn't search the filling of the open d or f shell, so a state of lower energy, perhaps with a gap, may have been missed."]}, "structure": {"origin_choice": 2, "cell": {"a": 10.753}, "sites": [["Hg", "8a", 0.125, 0.125, 0.125], ["Cr", "16d", 0.5, 0.5, 0.5], ["Se", "32e", 0.266, 0.266, 0.266]], "relaxed_in": "vdW-DF-cx", "starting_structure": "a calculated one from the Materials Project"}, "values": {"longitudinal_sound_speed_of_a_polycrystal_in_km/s": 3.92, "shear_sound_speed_of_a_polycrystal_in_km/s": 1.83, "Debye_mean_of_the_sound_speeds_in_km/s": 2.04, "highest_sound_speed_in_any_direction_in_km/s": 4.13, "lowest_sound_speed_in_any_direction_in_km/s": 1.44, "acoustic_impedance_of_a_polycrystal_in_MRayl": 26.0, "Debye_temperature_from_the_elastic_constants_in_K": 216, "least_lattice_thermal_conductivity_at_300_K_by_Cahill's_model_in_W/(m_K)": 0.51, "lattice_thermal_conductivity_at_300_K_by_Slack's_formula_in_W/(m_K)": null}, "notes_on_the_results": {"notes": ["Sound, from the elastic constants by VASP's vdW-DF-cx: in a polycrystal 3.92 km/s lengthwise and 1.83 in shear, from a bulk modulus of 72.2 GPa, a shear modulus of 22.2 GPa and a density of 6.63 g/cm³. Its acoustic impedance is 26.0 MRayl.", "The three waves' speeds in km/s are 3.70, 2.15 and 2.15 along a. Over all directions they range from 1.44 to 4.13.", "Debye temperature: 216 K, from a mean speed of 2.04 km/s, which is over the single crystal's directions and weights the slowest waves most.", "Cahill's model gives 0.51 W/(m K) at 300 K for the conductivity that its lattice would have as a glass, which is roughly the least that it could have.", "In vdW-DF-cx it is a metal, whose electrons carry and scatter heat, so Slack's estimate is left out."]}, "run_times": {"this_calculation": ["The learned potential PET-OMat, finite-difference Hessian to precondition DFT's relaxation, 3 runs (14 atoms): 10 to 11 s each on 4 vCPUs (Intel Xeon), summing to 31 s.", "VASP, vdW-DF-cx relaxation in a fixed cell for the elastic constants, 3 runs (14 atoms, 8×8×8 k-mesh, spin-polarised): from 13 min (2 steps) to 70 min (4 steps) on 16 vCPUs (AMD EPYC), summing to 2.2 h.", "Together these used 36 vCPU-hours."]}}